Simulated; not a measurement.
{"formula": "ScTaVO6", "space_group": "P4_2nm", "property": "infrared spectrum", "method": {"name": "r²SCAN+U (U = 1 eV on V), from the harmonic vibrations at Γ and the Born charges, with those charges from Berry phases, and with the electronic permittivity in HSE06", "program": "dft", "known_error": "In our tests of r²SCAN on 200 measured infrared and Raman lines of 41 crystals, half of the frequencies were within 1.6% and nine in ten within 7%, soft ones worst, but no intensity was compared with a measurement; none of those tests was on a magnet."}, "notes": ["In our tests HSE06's electronic permittivity was 5% below the measured one in MnO, and 7 to 25% below PBEsol+U's in four oxides.", "By symmetry, the optical modes are 3B1 + 9B2, seen in Raman spectra alone; 8A1 + 14E, seen in both Raman and infrared spectra; and 3A2, seen in neither.", "Only a few kinds of bond are examined in naming a mode's motion, so it may also stretch others.", "The lines are at their harmonic, transverse frequencies, and a negative one is imaginary. Stability away from Γ wasn't calculated. Intensities are areas, averaged over directions and for a mole of the formula as it's written. A relative one has the largest as 100, and is null where symmetry forbids the line. Brackets give the direction of the field that is absorbed. Only the main shares of the kinetic energy are given.", "The values leave out spin–orbit coupling.", "The remaining notes are on the crystal's structure and ground state.", "r²SCAN+U can choose the wrong magnetic order, or give one to a crystal that really has none.", "A U can give moments to a compound with one d electron that really has none, as it does the metal SrVO₃, and VO₂, whose ions really pair."], "caution": "Some of these results are doubtful; see the notes after them.", "values": {"infrared_active_lines": 22, "strongest_line_cm-1": null, "as_calculated_for_the_unstable_structure": {"strongest_line_cm-1": null, "its_intensity_km_per_mol": null, "total_intensity_km_per_mol": 17461, "highest_polar_longitudinal_frequency_cm-1": 838, "lines": [{"frequency_cm-1": -86, "symmetry": "E (⊥ c)", "relative_intensity": 100, "raman_active": true, "kinetic_energy": "Ta 36%, O 31%, V 31%"}, {"frequency_cm-1": 96, "symmetry": "E (⊥ c)", "relative_intensity": 39, "raman_active": true, "kinetic_energy": "Ta 48%, Sc 32%, O 18%"}, {"frequency_cm-1": 114, "symmetry": "B2", "relative_intensity": null, "raman_active": true, "kinetic_energy": "Ta 69%"}, {"frequency_cm-1": 135, "symmetry": "B1", "relative_intensity": null, "raman_active": true, "kinetic_energy": "O 100%"}, {"frequency_cm-1": 178, "symmetry": "E (⊥ c)", "relative_intensity": 39, "raman_active": true, "kinetic_energy": "O 41%, Sc 27%, V 20%"}, {"frequency_cm-1": 212, "symmetry": "A2", "relative_intensity": null, "raman_active": false, "kinetic_energy": "O 100%"}, {"frequency_cm-1": 220, "symmetry": "A2", "relative_intensity": null, "raman_active": false, "kinetic_energy": "O 100%"}, {"frequency_cm-1": 231, "symmetry": "A1 (∥ c)", "relative_intensity": 82, "raman_active": true, "kinetic_energy": "O 60%, Ta 39%", "motion": "stretches Ta–O"}, {"frequency_cm-1": 240, "symmetry": "E (⊥ c)", "relative_intensity": 11, "raman_active": true, "kinetic_energy": "O 37%, Sc 34%, Ta 16%"}, {"frequency_cm-1": 257, "symmetry": "B2", "relative_intensity": null, "raman_active": true, "kinetic_energy": "Sc 35%, V 23%, O 21%"}, {"frequency_cm-1": 259, "symmetry": "E (⊥ c)", "relative_intensity": 3, "raman_active": true, "kinetic_energy": "O 74%, Ta 18%"}, {"frequency_cm-1": 282, "symmetry": "E (⊥ c)", "relative_intensity": 17, "raman_active": true, "kinetic_energy": "V 60%, Sc 17%, O 16%"}, {"frequency_cm-1": 300, "symmetry": "A1 (∥ c)", "relative_intensity": 54, "raman_active": true, "kinetic_energy": "Sc 56%, O 18%, V 16%"}, {"frequency_cm-1": 309, "symmetry": "E (⊥ c)", "relative_intensity": 11, "raman_active": true, "kinetic_energy": "O 75%, Sc 24%"}, {"frequency_cm-1": 324, "symmetry": "B1", "relative_intensity": null, "raman_active": true, "kinetic_energy": "O 100%"}, {"frequency_cm-1": 347, "symmetry": "B2", "relative_intensity": null, "raman_active": true, "kinetic_energy": "V 41%, Sc 34%, O 25%"}, {"frequency_cm-1": 351, "symmetry": "E (⊥ c)", "relative_intensity": 3, "raman_active": true, "kinetic_energy": "V 37%, Sc 36%, O 17%"}, {"frequency_cm-1": 365, "symmetry": "A1 (∥ c)", "relative_intensity": 6, "raman_active": true, "kinetic_energy": "V 69%, Sc 28%"}, {"frequency_cm-1": 396, "symmetry": "E (⊥ c)", "relative_intensity": 2, "raman_active": true, "kinetic_energy": "O 96%"}, {"frequency_cm-1": 403, "symmetry": "B1", "relative_intensity": null, "raman_active": true, "kinetic_energy": "O 100%"}, {"frequency_cm-1": 421, "symmetry": "E (⊥ c)", "relative_intensity": 6, "raman_active": true, "kinetic_energy": "O 93%"}, {"frequency_cm-1": 422, "symmetry": "B2", "relative_intensity": null, "raman_active": true, "kinetic_energy": "O 95%"}, {"frequency_cm-1": 431, "symmetry": "A2", "relative_intensity": null, "raman_active": false, "kinetic_energy": "O 100%"}, {"frequency_cm-1": 447, "symmetry": "E (⊥ c)", "relative_intensity": 3, "raman_active": true, "kinetic_energy": "O 95%"}, {"frequency_cm-1": 482, "symmetry": "E (⊥ c)", "relative_intensity": 45, "raman_active": true, "kinetic_energy": "O 90%"}, {"frequency_cm-1": 484, "symmetry": "A1 (∥ c)", "relative_intensity": 2, "raman_active": true, "kinetic_energy": "O 100%", "motion": "stretches V–O"}, {"frequency_cm-1": 499, "symmetry": "A1 (∥ c)", "relative_intensity": 2, "raman_active": true, "kinetic_energy": "O 98%"}, {"frequency_cm-1": 514, "symmetry": "B2", "relative_intensity": null, "raman_active": true, "kinetic_energy": "O 95%", "motion": "stretches V–O"}, {"frequency_cm-1": 525, "symmetry": "E (⊥ c)", "relative_intensity": 31, "raman_active": true, "kinetic_energy": "O 98%", "motion": "stretches Ta–O"}, {"frequency_cm-1": 560, "symmetry": "E (⊥ c)", "relative_intensity": 21, "raman_active": true, "kinetic_energy": "O 94%", "motion": "stretches Ta–O"}, {"frequency_cm-1": 587, "symmetry": "B2", "relative_intensity": null, "raman_active": true, "kinetic_energy": "O 91%", "motion": "stretches Ta–O"}, {"frequency_cm-1": 594, "symmetry": "A1 (∥ c)", "relative_intensity": 0, "raman_active": true, "kinetic_energy": "O 98%", "motion": "stretches Ta–O"}, {"frequency_cm-1": 686, "symmetry": "B2", "relative_intensity": null, "raman_active": true, "kinetic_energy": "O 78%", "motion": "stretches V–O"}, {"frequency_cm-1": 709, "symmetry": "A1 (∥ c)", "relative_intensity": 1, "raman_active": true, "kinetic_energy": "O 99%"}, {"frequency_cm-1": 711, "symmetry": "B2", "relative_intensity": null, "raman_active": true, "kinetic_energy": "O 90%", "motion": "stretches Ta–O"}, {"frequency_cm-1": 807, "symmetry": "A1 (∥ c)", "relative_intensity": 0, "raman_active": true, "kinetic_energy": "O 100%", "motion": "stretches Ta–O"}, {"frequency_cm-1": 840, "symmetry": "B2", "relative_intensity": null, "raman_active": true, "kinetic_energy": "O 98%", "motion": "stretches Ta–O"}]}}, "structure": {"cell": {"a": 4.66, "c": 9.236}, "sites": [["Sc", "2a", 0, 0, 0], ["Ta", "2a", 0, 0, 0.3382], ["V", "2a", 0, 0, 0.6698], ["O", "4c", 0.1871, 0.1871, 0.5052], ["O", "4c", 0.201, 0.201, 0.8274], ["O", "4c", 0.2107, 0.2107, 0.1803]], "relaxed_in": "r²SCAN+U (U = 1 eV on V)", "starting_structure": "a calculated one from the Alexandria database"}, "ground_state": {"method": "r²SCAN+U", "program": "dft", "energy_above_hull_meV_per_atom": 50, "magnetic_order": "ferromagnetic"}, "notes_on_the_results": {"notes": ["The mode at 86i cm⁻¹ would give the strongest line if its frequency were real. The second strongest line, at 231 cm⁻¹, is 82% as strong as the strongest, so a small error could make them change places. No line or strength counts as a value, since the structure is unstable.", "The Born charges, as means over directions and each element's atoms, are 4.53 for Sc, 7.67 for Ta, 6.19 for V and −3.06 for O. A line's dipole needn't follow from the mean Born charges, since their principal values run from 4.62 to 7.74 for V and from −5.75 to −1.31 for O.", "An imaginary frequency means that in r²SCAN+U the crystal would distort along that vibration. Moving the atoms along the vibration at 86i cm⁻¹ would lower the space group to Cm or Pc, or further, depending on how its components are combined."]}, "run_times": {"this_property": ["r²SCAN+U finite-difference Γ-point phonons with their ground state (18 atoms, 128 k-points, spin-polarised): 4.3 min on 16 vCPUs (AMD EPYC).", "r²SCAN+U single point with Berry-phase polarisation, 22 runs (18 atoms, 256 k-points, spin-polarised): 14 s to 1.9 min each on 16 vCPUs, summing to 16 min.", "HSE06 single point (18 atoms, 75 k-points, spin-polarised): 3.2 min on 16 vCPUs (AMD EPYC).", "HSE06 DFPT permittivity and Born charges with their ground state (18 atoms, 75 k-points, further k-points of its own for the field's response, spin-polarised): 3.9 min on 32 vCPUs (AMD EPYC).", "Together these used 8.5 vCPU-hours."]}}